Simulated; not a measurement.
{"formula": "CsPuMo2O8", "space_group": "P-3m1", "property": "magnetic ground state among collinear orders", "method": {"name": "r²SCAN", "program": "dft", "known_error": "On compounds of Ce, Yb and the actinides in our tests, it told rightly whether a magnet has a net moment or is an antiferromagnet in 29 of 41, and gave moments to 30 of 43 that have no magnetic order."}, "notes": ["The moments are spins alone, and a site's is that within a sphere whose radius is about 0.4 of its atom's shortest bond.", "The values with spin–orbit coupling rest on a further run, with no atom moved and the spins started along c. All the others leave it out. A small change in an actinide's spin doesn't show that the coupling matters little.", "A partly filled 5f shell has several states in r²SCAN, and a calculation can end in one that is up to 0.1 eV per atom above the lowest, with another gap and another ranking of the magnetic orders.", "The moments on plutonium are the spins alone, without the orbital moment, which opposes the spin and is usually as large or larger. The real moments on plutonium, and their order, may be quite different, or they may vanish. With five 5f electrons plutonium's real moment is about 1 μB at most, and with six it is zero, so a larger spin here doesn't mean a larger real moment.", "r²SCAN puts the filled 5f levels of plutonium too high and the empty ones too low, so the real gap may be much wider than r²SCAN's, as it was by 1.5 to 2 eV in our tests of three dioxides.", "The ground state's two gaps alone don't show whether spin–orbit coupling has inverted the bands.", "With spin–orbit coupling a gap in r²SCAN is usually too narrow, unless the bands are inverted, so it needn't be nearer the real one than the gap without."], "caution": "Some of these results are doubtful; see the notes after them.", "structure": {"cell": {"a": 6.017, "c": 8.391}, "sites": [["Cs", "1a", 0, 0, 0], ["Pu", "1b", 0, 0, 0.5], ["Mo", "2d", "1/3", "2/3", 0.2537], ["O", "2d", "1/3", "2/3", 0.0484], ["O", "6i", 0.1714, 0.8286, 0.323]], "relaxed_in": "r²SCAN", "starting_structure": "a calculated one from the Alexandria database"}, "values": {"magnetic_order": "ferromagnetic", "kind_of_order_is_decided_in_this_method": false, "net_moment_μB_per_formula_unit": 5.0, "magnetisation_T": 0.22, "site_moments_μB": {"Pu": 4.32}, "with_spin_orbit": {"sizes_of_spin_moments_μB": {"Pu": 4.16}, "net_spin_moment_μB_per_formula_unit": 4.87}, "without_it_on_the_same_k_points": {"sizes_of_spin_moments_μB": {"Pu": 4.32}, "net_spin_moment_μB_per_formula_unit": 5.0}, "list_of_orders": [{"order": "spins opposed in none of the Pu–Pu pairs at 6.02 Å and all at 8.39 Å", "energy_meV_per_magnetic_atom": 0.0}, {"order": "parallel spins", "energy_meV_per_magnetic_atom": 0}, {"order": "spins opposed in 2/3 of the Pu–Pu pairs at 6.02 Å and all at 8.39 Å", "energy_meV_per_magnetic_atom": 1.8}, {"order": "spins opposed in 2/3 of the Pu–Pu pairs at 6.02 Å and none at 8.39 Å", "energy_meV_per_magnetic_atom": 1.8}]}, "ground_state": {"method": "r²SCAN", "program": "dft", "energy_above_hull_meV_per_atom": 23}, "notes_on_the_results": {"notes": ["By their coarse meshes of k-points, the list's energies can be several meV off.", "The magnetic order is undecided, since the lowest states are too close to rank with confidence. One of them has opposed spins and no net moment, and the values are for another.", "This is the lowest state found from four collinear starts. The list's distances and energies, per Pu, are from rougher runs with fewer k-points, on the structure relaxed from parallel spins. With the full k-points, and relaxed only where that promised a gain, the best other state lies within 0.1 meV per Pu of it. In the rougher runs, an opposed order at +1.8 meV per Pu has a gap in r²SCAN that is 0.07 eV wider than parallel spins'.", "A run with spin–orbit coupling can settle in several states, so it was started both afresh and from the saved density of a run without the coupling. The start from the density gives the values with the coupling, since it ended 205 meV per Pu atom below the fresh start, which had no gap, or one under 0.05 eV. These starts can't rule out a still lower state. Each run that read the density was on the DFT code, and its time includes a repeat of the run that saved it."]}}